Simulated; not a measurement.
{"formula": "ZnGe2F6", "space_group": "C2/c", "property": "electric field gradients and quadrupole couplings", "method": {"name": "r²SCAN", "program": "dft", "known_error": "In our tests on 74 crystals, 83 quadrupole couplings of various elements lay typically 10% from the measured ones, and within 25% four times in five, though small ones can be far off."}, "notes": ["The gradients are for atoms at rest. Vzz is the tensor's principal value of largest size. A coupling is the size of eQVzz/h, for the isotope's tabulated quadrupole moment Q (Stone, IAEA, INDC(NDS)-0833, 2021). A site's number counts its element's sites in the structure's order.", "The remaining notes are on the crystal's structure and ground state.", "The gap of a halide in r²SCAN is typically 25 to 35% too narrow, by our tests."], "values": {"sites": {"Zn": {"Vzz_1e21_V_per_m2": -3.36, "asymmetry": 0.12, "Vzz_axis": "towards a neighbouring F", "isotope": "67Zn", "quadrupole_coupling_size_MHz": 9.92, "highest_NQR_line_MHz": 2.97}, "Ge": {"Vzz_1e21_V_per_m2": -18.3, "asymmetry": 0.66, "isotope": "73Ge", "quadrupole_coupling_size_MHz": 86.8, "highest_NQR_line_MHz": 13.9}, "F1": {"Vzz_1e21_V_per_m2": 9.39, "asymmetry": 0.44}, "F2": {"Vzz_1e21_V_per_m2": -7.64, "asymmetry": 0.43}, "F3": {"Vzz_1e21_V_per_m2": 11.5, "asymmetry": 0.23}}}, "structure": {"cell": {"a": 9.24, "b": 11.02, "c": 5.406, "beta": 104.39}, "sites": [["Zn", "4e", 0, 0.07, 0.25], ["Ge", "8f", 0.1536, 0.3712, 0.145], ["F", "8f", 0.1011, 0.3731, 0.4565], ["F", "8f", 0.1196, 0.0631, 0.6118], ["F", "8f", 0.139, 0.2014, 0.1584]], "relaxed_in": "r²SCAN", "starting_structure": "a calculated one from the Alexandria database"}, "ground_state": {"method": "r²SCAN", "program": "dft", "energy_above_hull_meV_per_atom": 111, "magnetic_order": "none"}, "run_times": {"this_property": ["r²SCAN single point with electric field gradients (18 atoms, 168 k-points): 9 s on 16 vCPUs (AMD EPYC)."]}}